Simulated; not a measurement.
{"formula": "Ag2HgGeO4", "space_group": "Fmm2", "property": "Bader charges", "method": {"name": "r²SCAN, with Bader's analysis of the density", "program": "our DFT code", "known_error": "In our tests on over 100 crystals, our DFT code's and VASP's mean charges of an element differed by 0.01 e in the median, and by about 0.3 e at most, in perchlorates, where our DFT code's match a calculation with all the electrons."}, "notes": ["A Bader charge is not an oxidation state: in a salt it's usually smaller, and in an alloy it also counts how the atoms share the space.", "Our own script averages the atoms' charges, and gives any maximum of the density on a bond between two like atoms of a non-metal or metalloid to those atoms.", "Electrons between the atoms, as in an electride, count as an atom's unless the density has a maximum there.", "The values leave out spin–orbit coupling.", "The remaining notes are on the crystal's structure and ground state.", "r²SCAN puts Cu's and Ag's filled d levels too high, so such a compound's gap is typically 0.8 to 1.5 eV too narrow, and can close."], "structure": {"cell": {"a": 6.661, "b": 6.844, "c": 10.677}, "sites": [["Ag", "8b", 0.25, 0.25, 0], ["Hg", "4a", 0, 0, 0.2181], ["Ge", "4a", 0, 0, 0.7631], ["O", "8c", 0, 0.201, 0.658], ["O", "8d", 0.2179, 0, 0.8548]], "relaxed_in": "r²SCAN", "starting_structure": "a calculated one from the Alexandria database"}, "values": {"mean_charges_e": {"Ag": 0.64, "Hg": 1.01, "Ge": 2.41, "O": -1.17}, "mean_basin_volumes_Å3": {"Ag": 20.0, "Hg": 20.4, "Ge": 8.0, "O": 13.4}}, "ground_state": {"method": "r²SCAN", "program": "our DFT code", "energy_above_hull_meV_per_atom": 72, "magnetic_order": "none"}, "run_times": {"this_property": ["Our DFT code, r²SCAN single point with Bader charges (8 atoms, 768 k-points): 44 s on 4 vCPUs (Intel Xeon)."]}}